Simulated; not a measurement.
{"formula": "TlV5S8", "space_group": "Cm", "property": "magnetic ground state among collinear orders", "method": {"name": "r²SCAN", "program": "dft", "known_error": "On insulators without a U in our tests, it told rightly whether a magnet has a net moment or is an antiferromagnet in 124 of 135, missed measured ordered moments by 0.4 μB on average, and gave an order to 9 of 22 that really have none. Its competing phases and elements may have used one too. Put on one zero, their energies agreed within 0.13 meV per atom in nine of ten, but about one magnetic run in fifty ended in another state."}, "notes": ["The moments are spins alone, and a site's is that within a sphere whose radius is about 0.4 of its atom's shortest bond.", "A label such as V3 counts that element's sites, in the structure's order.", "The values with spin–orbit coupling rest on a further run, with no atom moved and the spins started along c. All the others leave it out."], "caution": "Some of these results are doubtful; see the notes after them.", "structure": {"cell": {"a": 17.69, "b": 3.495, "c": 8.598, "beta": 105.21}, "sites": [["Tl", "2a", 0, 0, 0], ["V", "2a", 0.1534, 0, 0.4715], ["V", "2a", 0.2067, 0, 0.8414], ["V", "2a", 0.4902, 0, 0.4981], ["V", "2a", 0.7841, 0, 0.1401], ["V", "2a", 0.8462, 0, 0.5097], ["S", "2a", 0.0718, 0, 0.6522], ["S", "2a", 0.2594, 0, 0.3322], ["S", "2a", 0.3327, 0, 0.0032], ["S", "2a", 0.4116, 0, 0.6785], ["S", "2a", 0.5799, 0, 0.3169], ["S", "2a", 0.6586, 0, 0.9797], ["S", "2a", 0.7372, 0, 0.6525], ["S", "2a", 0.9214, 0, 0.3272]], "relaxed_in": "r²SCAN", "starting_structure": "a measured one from the Crystallography Open Database"}, "values": {"magnetic_order": "ferrimagnetic", "kind_of_order_is_decided_in_this_method": true, "net_moment_μB_per_formula_unit": 2.0, "magnetisation_T": 0.091, "site_moments_μB": {"V3": -1.56, "V5": -1.65, "V1": 1.61, "V4": 1.63, "V2": 1.67, "S8": 0.05, "S4": 0.08, "S3": -0.09, "S6": -0.08}, "with_spin_orbit": {"sizes_of_spin_moments_μB": {"V": {"from": 1.56, "to": 1.67}}, "net_spin_moment_μB_per_formula_unit": 2.0}, "without_it_on_the_same_k_points": {"sizes_of_spin_moments_μB": {"V": {"from": 1.56, "to": 1.67}}, "net_spin_moment_μB_per_formula_unit": 2.0}, "list_of_orders": [{"order": "the ground state's order (spins opposed in half of the V–V pairs at 3.07 Å, none at 3.11 Å, half at 3.27 Å, all at 3.77 Å, all at 4.49 Å, half at 4.52 Å and half at 4.65 Å)", "energy_meV_per_magnetic_atom": -18.4}, {"order": "spins opposed in all of the V–V pairs at 3.07 Å, none at 3.11 Å, none at 3.27 Å, all at 3.77 Å, all at 4.49 Å, none at 4.52 Å and all at 4.65 Å", "energy_meV_per_magnetic_atom": -17.9}, {"order": "spins opposed in all of the V–V pairs at 3.07 Å, none at 3.11 Å, none at 3.27 Å, none at 3.77 Å, all at 4.49 Å, all at 4.52 Å and all at 4.65 Å", "energy_meV_per_magnetic_atom": -14.8}, {"order": "spins opposed in none of the V–V pairs at 3.07 Å, none at 3.11 Å, all at 3.27 Å, none at 3.77 Å, all at 4.49 Å, none at 4.52 Å and none at 4.65 Å", "energy_meV_per_magnetic_atom": -1.8}, {"order": "parallel spins", "energy_meV_per_magnetic_atom": 0}]}, "ground_state": {"method": "r²SCAN", "program": "dft", "energy_above_hull_meV_per_atom": 0}, "notes_on_the_results": {"notes": ["By their coarse meshes of k-points, the list's energies can be several meV off.", "Its volume ends 8% larger than in the measured structure from which it began, which is beyond the usual error.", "The crystal's relaxation began in space group C2 with 14 atoms in the primitive cell, and didn't keep that symmetry.", "Spins are opposed in all of the V4–V5 pairs at 3.08 Å and in none of the V2–V4 pairs at 3.11 Å.", "This is the lowest state found from 34 collinear starts. The list's distances and energies, per V, are from rougher runs with fewer k-points, on one structure from earlier in the search, far from the final one. With the two compared states relaxed and with the full k-points, this state lies 16.9 meV per V below parallel spins. The list leaves out further states, from +7.6 up.", "Parallel spins gain 14.2 meV per V by a distortion that changes the crystal's symmetry, to which an opposed order led, and the comparison allows for that.", "Calculated moments can open a gap as narrow as this crystal's in one that is really a metal, as r²SCAN's do in TaSe₂, though a real gap may also be wider."]}}